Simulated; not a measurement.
{"formula": "Sr2YAg5S6", "space_group": "C2/m", "property": "large polarons", "method": {"name": "r²SCAN, by Fröhlich's model and Feynman's solution of it, from the band masses, the Born charges and the vibrations at Γ", "program": "dft", "known_error": "In our tests on six simple semiconductors and halides, the electrons' coupling lay within 20% of the value that follows from measurements in five (listed by Devreese, arXiv:cond-mat/0004497) and was half of it in CuCl (whose measured phonon we took from memory), and holes, edges of d or f bands and compounds of Pb, Bi or Po weren't tested."}, "notes": ["Masses are in electron masses, at the polar phonons' energy from each band edge, and α is the Fröhlich coupling. The model leaves out short-range forces, which can trap a carrier whatever its α.", "Here k is in the reciprocal vectors of the cell that is given.", "The remaining notes are on the crystal's structure and ground state.", "r²SCAN puts Cu's and Ag's filled d levels too high, so such a compound's gap is typically 0.6 to 1.1 eV too narrow, and can close."], "caution": "Some of these results are doubtful; see the notes after them.", "structure": {"cell": {"a": 13.724, "b": 4.048, "c": 11.226, "beta": 96.6}, "sites": [["Ag", "2a", 0, 0, 0], ["Ag", "4i", 0.0122, 0, 0.2509], ["Ag", "4i", 0.3479, 0, 0.0415], ["Sr", "4i", 0.2568, 0, 0.6953], ["Y", "2d", 0, 0.5, 0.5], ["S", "4i", 0.1289, 0, 0.4504], ["S", "4i", 0.1579, 0, 0.1135], ["S", "4i", 0.3998, 0, 0.271]], "relaxed_in": "r²SCAN", "starting_structure": "a calculated one, made by putting other elements into a structure from the Materials Project or the Crystallography Open Database and relaxing it with the learned potential PET-OMat"}, "values": {"electron_frohlich_coupling": 1.35, "electron_polaron_binding_meV": 39, "electron_polaron_mass_m_e": 0.59, "hole_frohlich_coupling": null, "hole_polaron_binding_meV": null, "hole_polaron_mass_m_e": null, "mean_longitudinal_polar_phonon_meV": 28}, "ground_state": {"method": "r²SCAN", "program": "dft", "energy_above_hull_meV_per_atom": 0, "magnetic_order": "none"}, "notes_on_the_results": {"notes": ["ε∞ is 6.45 and ε₀ is 14.5, and 1/ε∞ − 1/ε₀, as a mean over directions, is 0.0862. The longitudinal polar modes that screen most lie between 19 and 35 meV.", "Electrons, at the zone-boundary point k = (1, 0, −0.5): the conductivity mass is 0.45, and α uses ⟨√m⟩² = 0.48. Summed over the polar modes, α is 1.35, and with a mean phonon of 28 meV the length √(ħ/2mω) is 16.7 Å. The polaron is bound by 38.6 meV, and its mass is 0.59. With the band's anisotropy, the coupling is taken to add to the polaron's mass as α = 1.49 would in a round band. By direction and band, the masses run from about 0.34 to 1.1 or more, so one mass stands for them only roughly. Another valley at Γ, 0.09 eV further from the gap, is left out.", "Holes, at Γ: the conductivity mass is 0.86, and α uses ⟨√m⟩² = 1.1. Summed over the polar modes, α is 1.98, and with a mean phonon of 28 meV the length √(ħ/2mω) is 11.2 Å. The polaron is bound by 57.3 meV, and its mass is 1.5. With the band's anisotropy, the coupling is taken to add to the polaron's mass as α = 2.67 would in a round band. By direction and band, the masses run from about 0.39 to 4.0 or more, so one mass stands for them only roughly. None of these numbers for the holes counts as a value, since in r²SCAN another valley at a point near k = (1, 0.11, −0.5), or a flat stretch of the band, lies within 0.05 eV of their edge, and the model leaves that out."]}, "run_times": {"this_property": ["r²SCAN DFPT Γ-point phonons, permittivity and Born charges with their ground state (14 atoms, 60 k-points, further k-points of its own for the field's response): 82 s on 16 vCPUs (AMD EPYC).", "r²SCAN single point with band energies, 2 runs (14 atoms, 36 k-points, bands at 105 k-points): 18 to 26 s each on 16 vCPUs (Intel Xeon).", "r²SCAN single point with band energies, 4 runs (14 atoms, 36 k-points): from 14 s (bands at 9 k-points) to 18 s (bands at 15 k-points) on 4 vCPUs (Intel Xeon), summing to 66 s.", "Together these used 38 vCPU-minutes."]}}